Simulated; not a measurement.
{"molecule": "ZrH2F", "what": "The cross section and rate for the ionisation of fluorodihydridozirconium by electrons, with its polarisability, in the gas", "formula": "H2FZr", "about": "Each species is calculated as one molecule in vacuum, in its lowest form found. Molecules are chosen to fill series, and some have never been made.", "series": ["The ions of MH2F, in the gas", "The ions of ZrFX2, in the gas", "The ions of ZrH2X, in the gas", "The ions of ZrHₙF, in the gas", "The ions of ZrH₃₋ₙFₙ, in the gas", "The ions of ZrH2Fₙ, in the gas"], "method": {"structure": "The lowest form found of the neutral, a doublet, from starts that the learned potential OrbMol-v2 proposed. It was relaxed in ωB97X-D3(BJ), in PySCF.", "cross_section": "The binary-encounter-Bethe (BEB) model of Kim and Rudd (Phys. Rev. A 50, 3954), a formula with no fitted constant, on the binding and kinetic energies of Hartree–Fock orbitals from PySCF 2.15.1. Those are in def2-TZVP. The level with the largest share (99%) of the orbital that ωB97X-D3(BJ)'s ion lacks is moved to ωB97M-V's vertical ionisation energy, as is any that lies above that, and the others keep Hartree–Fock's energies, which are often too deep. The rates depend strongly on those levels, so they're rougher than the peak. It's the total over all the ions that a collision gives, but leaves out excitation followed by autoionisation. Orbitals of like energies are listed together. Atoms beyond Ne have that basis uncontracted, and SBKJC core potentials, after Huo and Kim (Chem. Phys. Lett. 319, 576). Ionisation from those cores is left out.", "on_G₀W₀'s_levels": "The same sum, on ωB97X-D3(BJ)'s orbitals in that basis, with their binding energies from PySCF's G₀W₀ (density-fitted, by analytic continuation), and with no level moved. Each estimates a band of the photoelectron spectrum, without spin–orbit coupling, though beyond about 20 eV a real band often breaks up into satellites. Levels that DFT puts deeper than 40 eV only keep DFT's energies, and are marked so. A level's make-up is Löwdin's, in the free atoms' orbitals. Each spin has levels of its own, which only roughly stand for the ion's multiplets.", "dipole_and_polarisability": "ωB97M-V without its VV10 term, in PySCF, with all electrons in x2c-TZVPPall and diffuse functions. The polarisability is the electronic part alone, from the dipole in small static fields."}, "checks_against_measurements": ["On 1 measured peak cross section of a transition metal's compound, BEB on Hartree–Fock's levels is off by 0.30 Å² (2.0%), but that is too few to judge. BEB on G₀W₀'s levels is off by 9.7%.", "The rates, and the cross sections away from the peak, aren't checked.", "On 23 measured first photoelectron bands of transition metals' compounds (mostly closed shells), G₀W₀ is off by a mean of 0.25 eV (2.6%) and at most 0.7 eV, which passes the limit of 5% that was set beforehand. Their deeper levels aren't checked.", "On 16 measured polarisabilities (of hydrides, halides, three metallocenes and OsO4), ωB97M-V is off by a mean of 0.31 Å³ (3.6%), which passes the limit of 6% that was set beforehand, as do its trends. It had no case like this one, so this counts as unchecked."], "vertical_ionisation_energy_eV": {"ωB97M-V": 7.81, "PBE0-D3(BJ)": 7.86, "r²SCAN-D4": 7.84, "B2GP-PLYP-D3(BJ)": 7.86, "CCSD(T)": 7.83}, "Hartree–Fock_orbitals_[binding_eV,kinetic_eV,electrons]": [[8.7, 29.2, 1, "moved to the ionisation energy"], [11.1, 19.2, 2], [11.9, 15.3, 1], [12.0, 18.2, 1], [17.2, 79.2, 4], [17.6, 83.2, 2], [39.5, 81.6, 2], [41.1, 41.6, 2], [42.6, 40.9, 2], [44.4, 66.7, 2], [69.4, 27.7, 2], [714.7, 1013.4, 2]], "BEB_cross_section_Å²": {"8 eV": 0.0226, "10 eV": 0.281, "12 eV": 0.638, "15 eV": 1.67, "20 eV": 3.11, "30 eV": 4.95, "50 eV": 6.2, "70 eV": 6.48, "100 eV": 6.31, "200 eV": 5.09, "500 eV": 3.06, "1000 eV": 1.88}, "its_peak": {"eV": 73, "Å²": 6.48}, "BEB_rate_coefficient_for_Maxwellian_electrons_m³_per_s": {"kT = 2 eV": {"value": 3.8e-16, "with_the_methods'_highest_and_lowest_ionisation_energies": [3.7e-16, 3.8e-16]}, "kT = 3 eV": {"value": 2.3e-15, "with_the_methods'_highest_and_lowest_ionisation_energies": [2.3e-15, 2.3e-15]}, "kT = 5 eV": {"value": 1.2e-14, "with_the_methods'_highest_and_lowest_ionisation_energies": [1.2e-14, 1.2e-14]}, "kT = 10 eV": {"value": 5.3e-14, "with_the_methods'_highest_and_lowest_ionisation_energies": [5.3e-14, 5.3e-14]}}, "on_G₀W₀'s_levels": {"G₀W₀_levels_[binding_eV,kinetic_eV,electrons,make-up]": [[7.8, 29.9, 1, "68% Zr 4d, 26% Zr 5s"], [10.5, 21.1, 2, "69% H 1s, 24% Zr 4d"], [11.3, 16.9, 2, "60% H 1s"], [15.2, 79.5, 4, "91% F 2p"], [15.6, 84.1, 2, "89% F 2p"], [34.7, 100.4, 2, "75% F 2s"], [37.7, 41.2, 3, "99% Zr 4p"], [38.4, 40.9, 1, "99% Zr 4p"], [39.3, 49.3, 2, "79% Zr 4p"], [61.4, 27.9, 2, "98% Zr 4s", "DFT's"], [673.4, 1012.9, 2, "100% F 1s", "DFT's"]], "BEB_cross_section_Å²": {"8 eV": 0.0256, "10 eV": 0.283, "12 eV": 0.831, "15 eV": 1.93, "20 eV": 3.65, "30 eV": 5.61, "50 eV": 6.98, "70 eV": 7.26, "100 eV": 7.05, "200 eV": 5.65, "500 eV": 3.39, "1000 eV": 2.08}, "its_peak": {"eV": 72, "Å²": 7.26}, "BEB_rate_coefficient_for_Maxwellian_electrons_m³_per_s": {"kT = 2 eV": 4.4e-16, "kT = 3 eV": 2.7e-15, "kT = 5 eV": 1.4e-14, "kT = 10 eV": 6.1e-14}, "agreement": "Its first level, at 7.79 eV, is within 1% of ωB97M-V's vertical ionisation energy. Its peak is 12% above that on Hartree–Fock's levels, and its rate at kT = 3 eV is 17% above theirs."}, "in_ωB97M-V": {"dipole_moment_D": 1.45, "mean_polarisability_Å³": 8.47}, "atoms_in_ωB97X-D3(BJ)_Å": "Zr 0.000 0.000 0.000; H -0.266 1.136 -1.465; H -1.209 0.104 1.426; F 1.791 -0.460 0.422", "run_times": ["ωB97X-D3(BJ) relaxations of a neutral species, with its vibrations, and its single points in four functionals and with spin–orbit coupling, and its ions at that structure, its Hartree–Fock orbitals and its dipole in small fields, in PySCF (4 atoms): 177 s on 4 vCPUs (Intel Xeon).", "ωB97X-D3(BJ) single points of a neutral and its cation, with the neutral's Hartree–Fock orbitals and G0W0 levels, in PySCF (4 atoms): 16 s on 4 vCPUs (AMD EPYC)."]}